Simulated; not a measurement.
{"conductor": "Zr (hcp)", "boundary": "(11-26)[1-100] symmetric tilt boundary", "disorientation_deg": 56, "series": ["The resistance of grain boundaries in Zr (hcp): symmetric tilt about [1-100]", "The resistance of the (11-26)[1-100] symmetric tilt boundary in hcp conductors"], "method": "Landauer transmission at zero bias between two semi-infinite perfect crystals, from plane-wave PAW DFT in our DFT code, in r²SCAN, PBEsol and LAK (the meta-GGA of Lebeda, Aschebrock and Kümmel), all on one structure. The junction's potential comes from a slab of 144 atoms, with about 15 Å or more of each crystal, k-points that span 38 Å or more, a Gaussian smearing of 0.1 eV and no search for lower electronic states. Each crystal's potential comes from a bulk run of its own. The plane waves fade out smoothly around 300 eV in r²SCAN, 300 eV in PBEsol and 570 eV in LAK. The conductance per area, G, is averaged over the electrons' energies at 300 K, with the atoms at rest, and is summed over 278 inequivalent k-points in r²SCAN, which the program refined. With G₁ and G₂ the perfect crystals' ballistic conductances, the specific resistance is 1/G − (1/G₁ + 1/G₂)/2, a formula that takes the arriving electrons' directions to be randomised. 1 fΩ m² is 10⁻¹⁵ Ω m². In r²SCAN, PBEsol and LAK we left out the program's second self-consistent run, at 300 K and on refined k-points.", "structure_found_by": "The clean boundary is flat, ordered and at 0 K. 11,130 trials on interatomic potentials, ranked by the learned potential PET-MAD, proposed its forms. r²SCAN relaxed the best in a periodic bicrystal, whose boundaries are about 12 Å apart, and this is the lowest that ended soundly, or the simplest that ties with it. It was then set between two perfect crystals at r²SCAN's lattice, which were held at the offset of that bicrystal's grains, and r²SCAN relaxed the 24 Å between them again, in a slab with about 7 Å or more of each.", "tests": "On 15 ordered grain boundaries in 11 conductors, 25 Å of each crystal in the slab changed the resistance by at most 0.5%. Relaxing a region about 10 Å thicker around each of those boundaries changed its resistance by at most 2%. As a second code, SIESTA with TBtrans repeated 200 of our smaller ordered boundaries in PBEsol, on the same structures and by the same formula. Of those, 95 had a guest, and 183 were drawn at random. It gave no result on 2 more. Our DFT code's whole resistance differed from SIESTA's by a median 1.3%, and by at most 20%.", "lab_check": "This method missed its lab check. As a share of what measured polycrystals show for each boundary crossed, which is itself uncertain by up to twofold, the median resistance of clean coincidence boundaries was about 90% in Al, 20% in Cu and 20% in Ni. Against less certain measurements it was about 50% in Au and 80% in Mo. Aluminium's coherent twin resisted 9 times as much as in its one measurement, in each of two programs. Earlier studies by this method missed too, as real boundaries in bulk metals resisted more than the calculated ones.", "doubts": ["Some of these results are doubtful; see the notes after them."], "results": {"r²SCAN": {"specific_resistance_fOhm_m2": 1.73, "conductance_per_fOhm_m2": 0.2894, "perfect_crystal's_ballistic_conductance_per_fOhm_m2": 0.58, "percent_of_channels_reflected": 50.1, "program's_estimate_of_the_k_sum's_error_in_the_conductance_percent": 1.0}, "PBEsol": {"specific_resistance_fOhm_m2": 1.89, "conductance_per_fOhm_m2": 0.2858, "perfect_crystal's_ballistic_conductance_per_fOhm_m2": 0.621, "percent_of_channels_reflected": 54.0, "program's_estimate_of_the_k_sum's_error_in_the_conductance_percent": 0.8}, "LAK": {"specific_resistance_fOhm_m2": 1.69, "conductance_per_fOhm_m2": 0.2839, "perfect_crystal's_ballistic_conductance_per_fOhm_m2": 0.547, "percent_of_channels_reflected": 48.1, "program's_estimate_of_the_k_sum's_error_in_the_conductance_percent": 0.9}}, "range_across_methods_as_percent_of_their_mean": 11.1, "resistivity_that_one_such_boundary_across_a_line_every_10_nm_would_add_uOhm_cm": {"r²SCAN": 17.3, "PBEsol": 18.9, "LAK": 16.9}, "copper_calculated_likewise": {"boundary": "Σ5 (210)[001] symmetric tilt boundary", "specific_resistance_fOhm_m2": {"r²SCAN": 0.142, "PBEsol": 0.14, "LAK": 0.146}, "this_boundary's_over_that": {"r²SCAN": 12, "PBEsol": 13, "LAK": 12}}, "the_boundary": {"about": "In r²SCAN, for the clean boundary in the periodic bicrystal. A bond joins atoms within 3.9 Å. An atom is disturbed if its neighbours lie, as a root mean square, over a tenth of the shortest bond from their places in either grain. The grains are distorted even in their middles, so the bicrystal's two boundaries interact. ", "lattice_constants_A": [3.245, 3.245, 5.154], "energy_J_m2": 0.625, "excess_volume_A3_per_A2": 0.15, "repeat's_area_A2": 61.9, "the_boundary's_plane_is": "a mirror", "disturbed_atoms_per_nm2": 19.4, "net_bonds_missing_per_nm2": 3.2, "shortest_distances_A": {"bicrystal": {"Zr–Zr": 2.87}, "bulk": {"Zr–Zr": 3.19}}}, "its_electrons": {"method": "r²SCAN", "percent_reflected_at_0.15_eV_below_the_Fermi_level_at_it_and_0.15_eV_above": [50, 49, 59]}, "structure": {"repeat_in_the_plane_A": [[5.6207, 0.0, 0.0], [0.0, 11.0154, 0.0]], "lower_crystal": {"fills_the_heights_below_A": 0.074, "vectors_A": [[5.6207, 0.0, 0.0], [0.0, 11.0154, 0.0], [-2.8103, 1.434, 0.7592]], "atoms_A": [["Zr", 1.874, 2.037, 5.768], ["Zr", 3.747, 3.243, 3.491]]}, "atoms_between_A": [["Zr", 4.683, 3.008, 0.439], ["Zr", 3.748, 8.516, 0.439], ["Zr", 1.868, 4.442, 1.226], ["Zr", 0.942, 9.95, 1.226], ["Zr", 4.688, 5.874, 1.962], ["Zr", 3.743, 0.366, 1.962], ["Zr", 1.876, 7.314, 2.748], ["Zr", 0.934, 1.806, 2.748], ["Zr", 4.691, 8.737, 3.463], ["Zr", 3.74, 3.23, 3.463], ["Zr", 1.864, 10.178, 4.277], ["Zr", 0.947, 4.67, 4.277], ["Zr", 4.676, 0.589, 4.978], ["Zr", 3.755, 6.097, 4.978], ["Zr", 1.868, 2.042, 5.825], ["Zr", 0.942, 7.55, 5.825], ["Zr", 3.741, 8.953, 6.46], ["Zr", 4.689, 3.445, 6.46], ["Zr", 1.837, 4.921, 7.347], ["Zr", 0.974, 10.428, 7.347], ["Zr", 3.747, 0.809, 7.974], ["Zr", 4.684, 6.316, 7.974], ["Zr", 0.983, 2.292, 8.974], ["Zr", 1.827, 7.8, 8.974], ["Zr", 3.721, 3.672, 9.423], ["Zr", 4.71, 9.18, 9.423], ["Zr", 1.754, 10.63, 10.506], ["Zr", 1.056, 5.123, 10.506], ["Zr", 4.624, 1.121, 10.868], ["Zr", 3.807, 6.628, 10.868], ["Zr", 3.782, 9.305, 12.295], ["Zr", 4.649, 3.797, 12.295], ["Zr", 0.863, 7.938, 12.295], ["Zr", 1.947, 2.43, 12.295], ["Zr", 3.807, 6.628, 13.722], ["Zr", 4.624, 1.121, 13.722], ["Zr", 1.754, 10.63, 14.085], ["Zr", 1.056, 5.123, 14.085], ["Zr", 3.721, 3.672, 15.168], ["Zr", 4.71, 9.18, 15.168], ["Zr", 0.983, 2.292, 15.617], ["Zr", 1.827, 7.8, 15.617], ["Zr", 3.747, 0.809, 16.617], ["Zr", 4.684, 6.316, 16.617], ["Zr", 0.974, 10.428, 17.244], ["Zr", 1.837, 4.921, 17.244], ["Zr", 3.741, 8.953, 18.131], ["Zr", 4.689, 3.445, 18.131], ["Zr", 0.942, 7.55, 18.766], ["Zr", 1.868, 2.042, 18.766], ["Zr", 3.755, 6.097, 19.613], ["Zr", 4.676, 0.589, 19.613], ["Zr", 0.947, 4.67, 20.314], ["Zr", 1.864, 10.178, 20.314], ["Zr", 3.74, 3.23, 21.128], ["Zr", 4.691, 8.737, 21.128], ["Zr", 0.934, 1.806, 21.843], ["Zr", 1.876, 7.314, 21.843], ["Zr", 3.743, 0.366, 22.629], ["Zr", 4.688, 5.874, 22.629], ["Zr", 0.942, 9.95, 23.365], ["Zr", 1.868, 4.442, 23.365], ["Zr", 3.748, 8.516, 24.152], ["Zr", 4.683, 3.008, 24.152]], "upper_crystal": {"fills_the_heights_above_A": 24.517, "vectors_A": [[-5.6207, 0.0, 0.0], [0.0, -11.0154, 0.0], [2.8103, -1.434, 0.7592]], "atoms_A": [["Zr", 3.747, 8.979, 18.064], ["Zr", 1.874, 7.773, 15.786]]}}, "notes_on_the_results": {"doubts": ["Few or none of the search's random starts led straight to this form, so a lower one may well exist.", "The bicrystal in which it was searched was distorted even in its grains' middles, so thicker grains may have another form."]}, "run_times": ["r²SCAN relaxation between two leads, in our DFT code (100 atoms): 124 s on 32 vCPUs (AMD EPYC).", "r²SCAN transmission in our DFT code (144 atoms): 933 s on 32 vCPUs (Intel Xeon).", "PBEsol transmission in our DFT code (144 atoms): 868 s on 32 vCPUs (AMD EPYC).", "LAK transmission in our DFT code (144 atoms): 1,606 s on 32 vCPUs (AMD EPYC)."]}